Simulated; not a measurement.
{"formula": "YAgSn2S4", "space_group": "P2/m", "property": "elastic stiffness", "method": {"name": "r²SCAN, from the stresses under strains of about 1% with the atoms relaxed, at 0 K", "program": "dft", "known_error": "In our tests of r²SCAN on semiconductors and insulators without moments, the bulk modulus was typically 6% from the measured one (167 crystals), and the shear modulus 4%, mostly too high (57)."}, "notes": ["The constants are the independent ones, in Voigt's notation, with x along a and y in the plane of a and b.", "The first three moduli are a polycrystal's, as Hill's means of Reuss's and Voigt's bounds, and they give the sound speeds and the Debye temperature. The hydrostatic bulk modulus is a single crystal's, in the limit of zero pressure. The minimum conductivity is Cahill's estimate of what vibrations alone would carry in the same solid fully disordered, at high temperature, and isn't the crystal's.", "An elastically stable crystal can still have unstable vibrations.", "The values leave out spin–orbit coupling.", "The remaining notes are on the crystal's structure and ground state.", "r²SCAN puts Cu's and Ag's filled d levels too high, so such a compound's gap is typically 0.6 to 1.1 eV too narrow, and can close."], "values": {"bulk_modulus_GPa": 66.3, "shear_modulus_GPa": 27.2, "young_modulus_GPa": 71.8, "poisson_ratio": 0.32, "elastically_stable": true, "elastic_constants_GPa": {"C11": 91.7, "C12": 42.2, "C13": 56.9, "C22": 104, "C23": 50.7, "C33": 107, "C44": 38.0, "C55": 35.0, "C66": 21.0, "C15": -12.3, "C25": 7.5, "C35": -5.3, "C46": 7.6}, "density_g_per_cm3": 5.05, "hydrostatic_bulk_modulus_GPa": 65.7, "bulk_modulus_bounds_GPa": [65.7, 67.0], "shear_modulus_bounds_GPa": [25.4, 29.0], "universal_anisotropy_index": 0.73, "bulk_over_shear_modulus": 2.44, "young_moduli_along_x_y_z_GPa": [54.7, 71.7, 65.0], "linear_compressibilities_along_x_y_z_per_TPa": [6.64, 5.1, 3.47], "longitudinal_sound_speed_km_per_s": 4.51, "transverse_sound_speed_km_per_s": 2.32, "mean_sound_speed_km_per_s": 2.6, "debye_temperature_K": 272, "minimum_lattice_thermal_conductivity_W_per_m_K": 0.63}, "structure": {"cell": {"a": 6.853, "b": 4.02, "c": 7.111, "beta": 109.16}, "sites": [["Ag", "1a", 0, 0, 0], ["Y", "1e", 0.5, 0.5, 0], ["Sn", "1f", 0, 0.5, 0.5], ["Sn", "1g", 0.5, 0, 0.5], ["S", "2m", 0.2632, 0, 0.7649], ["S", "2n", 0.2519, 0.5, 0.2365]], "relaxed_in": "r²SCAN", "starting_structure": "a calculated one from the Alexandria database"}, "ground_state": {"method": "r²SCAN", "program": "dft", "energy_above_hull_meV_per_atom": 119, "magnetic_order": "none"}, "run_times": {"this_property": ["r²SCAN relaxation in a fixed cell for the elastic constants, 9 runs (8 atoms, 280 k-points): from 6 s (1 step) to 25 s (3 steps) on 16 vCPUs, summing to 2.0 min."]}}